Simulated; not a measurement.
{"formula": "SrCd2Sb2", "space_group": "P-3m1", "property": "relaxed structure and formation energy", "method": {"name": "r²SCAN+rVV10", "program": "dft", "known_error": "On compounds with a large volume per atom in our tests, it missed measured formation enthalpies by 0.06 eV per atom and volumes by 1.7% on average. Its competing phases and elements may have used one too. Put on one zero, their energies agreed within 0.13 meV per atom in nine of ten, but about one magnetic run in fifty ended in another state."}, "notes": ["A learned potential took the relaxation's first steps, and DFT finished it. No distortion of lower symmetry was looked for, except any that an order of spins or orbitals brings, so the crystal may be unstable against one.", "The values with spin–orbit coupling rest on a further run, with no atom moved. All the others leave it out.", "The hull is built from a list of measured and predicted phases of these elements, in the same method. Most of those were relaxed by a learned potential and then loosely by DFT, which in a few left the potential's cell as it was.", "Our list of phases has no other structure of this formula, so none was compared.", "Its two gaps alone don't show whether spin–orbit coupling has inverted the bands.", "With spin–orbit coupling a gap in r²SCAN+rVV10 is usually too narrow, unless the bands are inverted, so it needn't be nearer the real one than the gap without."], "caution": "Some of these results are doubtful; see the notes after them.", "values": {"formation_energy_eV_per_atom": -0.637, "energy_above_hull_meV_per_atom": 0, "cohesive_energy_eV_per_atom": 2.68, "band_gap_eV": 0.38, "gap_is_direct": false, "least_direct_gap_eV": 0.43, "density_g_per_cm3": 6.11, "volume_Å3_per_atom": 30.21, "magnetic_order": "none", "formation_energy_with_spin_orbit_eV_per_atom": -0.637, "band_gap_with_spin_orbit_eV": 0.16, "least_direct_gap_with_spin_orbit_eV": 0.24, "dimensions_of_bonding": 3, "is_polar": false, "nearest_neighbours_Å": {"Cd–Sb": 2.88, "Sr–Sb": 3.36}, "neighbours": {"Sr": "6 Sb at 3.36 Å [octahedron]", "Cd": "4 Sb (3 at 2.88 and 1 at 2.97 Å) and 3 Cd at 3.41 Å", "Sb": "4 Cd (3 at 2.88 and 1 at 2.97 Å) and 3 Sr at 3.36 Å"}, "shortest_distances_of_other_pairs_Å": {"Sr–Cd": 3.97}, "lowest_mixture_of_other_formulas": [{"formula": "Sr2Cd2Sb3", "space_group": "C2/m", "share_of_atoms": 0.7, "formation_energy_eV_per_atom": -0.801, "structure_is_by_analogy": true}, {"formula": "CdSb", "space_group": "Pbca", "share_of_atoms": 0.2, "formation_energy_eV_per_atom": -0.082, "structure_is_from": "the Materials Project"}, {"formula": "Cd", "share_of_atoms": 0.1}], "energy_above_that_mixture_meV_per_atom": -60}, "measured": ["Measured at an unlisted temperature: a = 4.709 Å and c = 7.822 Å (Zeitschrift für Naturforschung B 33, 382, 1978; COD 7221362). The relaxed volume is 0.5% larger. In the measured cell, the relaxed fractional coordinates put every atom within 0.01 Å of its measured place.", "Measured: volume 30.04 Å³/atom (diffraction)."], "structure": {"cell": {"a": 4.723, "c": 7.816}, "sites": [["Sr", "1a", 0, 0, 0], ["Cd", "2d", "1/3", "2/3", 0.3691], ["Sb", "2d", "1/3", "2/3", 0.7496]], "relaxed_in": "r²SCAN+rVV10", "before_relaxation": {"source": "a measured one from the Crystallography Open Database", "space_group": "P-3m1", "cell": {"a": 4.709, "c": 7.822}, "sites": [["Sr", "1a", 0, 0, 0], ["Cd", "2d", "1/3", "2/3", 0.3692], ["Sb", "2d", "1/3", "2/3", 0.7492]]}}, "notes_on_the_results": {"notes": ["With a gap as narrow as this crystal's, r²SCAN+rVV10 can put the wrong valley lowest, as it does in Ge.", "The formation energy is relative to fcc Sr (ferromagnetic in r²SCAN+rVV10, unlike the real metal; the moments lower it by about 8 meV per atom), hcp Cd and rhombohedral Sb.", "The relaxed crystal is itself among the listed phases, one from the Materials Project, and the Materials Project or the COD lists a sample in its space group.", "No moments survive from a start with parallel spins.", "The band gap is indirect, from Γ to a point near k = (0, 0, 0.18). At their nearest, the two edges' k-points lie 0.15 Å⁻¹ apart. The least direct gap lies at a point near k = (0.01, 0, 0.07). Here k is in the reciprocal axes of the conventional cell.", "In r²SCAN+rVV10, a gap as narrow as this crystal's is often half the real one, or less."]}, "run_times": {"relaxation_and_ground_state": ["r²SCAN+rVV10 single point, 5 runs (5 atoms): from 5 s (108 k-points, light settings) to 13 s (288 k-points) on 4 vCPUs (AMD EPYC), summing to 43 s.", "r²SCAN+rVV10 relaxation (5 atoms, 144 k-points, 5 steps): 9 s on 4 vCPUs (AMD EPYC).", "r²SCAN+rVV10 single point with band energies, 5 runs (5 atoms, 196 k-points): from 6 s (bands at 14 k-points) to 11 s (bands at 18 k-points) on 4 vCPUs (AMD EPYC), summing to 40 s.", "r²SCAN+rVV10+SOC single point with band energies (5 atoms, 108 k-points, bands at 10 k-points): 14 s on 4 vCPUs (AMD EPYC).", "r²SCAN+rVV10+SOC single point with band energies (5 atoms, 108 k-points, with a search for the band edges over many further k-points): 13 s on 16 vCPUs (AMD EPYC).", "Together these used 11 vCPU-minutes."]}}